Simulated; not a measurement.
{"material": "amorphous Ge₃₁Te₅₆Se₁₃", "nominal_atomic_percent": {"Ge": 31.0, "Se": 13.0, "Te": 56.0}, "how_its_cells_were_made": "A learned potential (a NEP) cooled 6 melts of about 100 atoms (starting temperature 1200 K) at 0.7 K/ps, under 0.3 GPa, and another, PET-MAD, annealed them. VASP, in r²SCAN+rVV10 without spin, then relaxed each glass's atoms and volume at 0 K. The melts were cooled under a load, which was chosen to bring six trial glasses near their measured densities. So fast a quench leaves more disorder than a real glass has, and the composition may really crystallise or unmix.", "cell": "Number 3 of 6. One cell's values scatter about the glass's.", "atoms_in_the_cell": {"Ge": 31, "Se": 13, "Te": 56}, "structure": {"method": "A learned potential's quench, last relaxed in r²SCAN+rVV10 by our DFT code.", "cubic_cell_side_angstrom": 14.924, "positions_angstrom": {"Ge": [[13.11, 2.65, 3.06], [1.87, 1.41, 3.67], [3.3, 5.85, 3.96], [3.21, 11.17, 1.33], [12.39, 11.54, 1.09], [8.75, 7.3, 6.32], [10.79, 2.23, 3.84], [2.92, 6.3, 11.93], [11.51, 5.53, 4.91], [12.2, 11.0, 12.11], [6.21, 1.05, 9.13], [11.69, 14.78, 0.65], [3.8, 3.34, 1.33], [6.06, 9.48, 0.0], [6.23, 0.94, 12.76], [3.16, 14.92, 13.43], [0.59, 14.77, 10.8], [3.25, 14.61, 2.45], [1.9, 8.84, 4.43], [9.71, 1.14, 8.46], [11.69, 7.5, 11.44], [5.65, 5.66, 14.07], [14.9, 4.14, 11.75], [2.35, 7.52, 8.43], [9.23, 14.14, 5.59], [5.61, 8.76, 8.42], [0.48, 6.78, 13.2], [2.97, 13.87, 7.68], [8.19, 11.56, 12.26], [8.65, 11.46, 2.28], [10.01, 6.13, 8.17]], "Se": [[4.74, 11.3, 14.24], [11.93, 5.02, 7.21], [5.03, 4.7, 2.81], [13.46, 4.98, 3.62], [9.34, 0.92, 2.46], [14.51, 1.22, 4.44], [11.69, 9.02, 13.28], [4.59, 7.6, 0.12], [9.65, 4.28, 4.08], [3.7, 4.18, 14.03], [1.58, 3.15, 2.04], [8.86, 13.74, 7.86], [10.34, 10.31, 1.07]], "Te": [[1.76, 7.13, 2.37], [14.88, 7.48, 5.65], [14.29, 13.3, 7.07], [6.97, 5.91, 5.09], [4.82, 6.3, 8.37], [1.99, 12.93, 11.96], [12.87, 11.05, 6.45], [4.82, 7.8, 4.87], [1.44, 0.91, 8.53], [13.64, 1.82, 0.61], [2.88, 11.76, 9.25], [4.61, 12.62, 3.37], [7.57, 2.78, 7.6], [7.97, 0.04, 10.82], [13.03, 13.9, 10.44], [10.75, 8.0, 4.74], [1.82, 13.51, 0.55], [14.24, 9.08, 7.86], [10.21, 11.72, 10.59], [1.68, 13.13, 5.45], [14.09, 9.44, 1.42], [2.01, 4.7, 10.04], [0.86, 1.47, 12.8], [6.91, 9.54, 2.49], [4.53, 1.96, 10.82], [7.72, 9.57, 7.11], [9.69, 11.76, 4.65], [0.54, 10.91, 3.37], [6.12, 12.01, 10.72], [0.82, 9.39, 14.06], [13.1, 12.83, 13.85], [8.88, 4.37, 9.78], [14.17, 10.97, 10.48], [5.69, 5.9, 11.45], [2.64, 8.85, 10.93], [14.16, 6.87, 10.82], [1.99, 4.58, 5.87], [7.42, 13.36, 0.98], [5.52, 9.2, 11.17], [9.16, 13.43, 13.8], [7.5, 4.33, 0.46], [10.17, 5.64, 12.37], [12.84, 13.48, 2.73], [11.3, 0.82, 5.98], [11.82, 1.5, 11.29], [10.37, 8.44, 9.41], [8.07, 9.1, 13.25], [3.55, 9.92, 7.15], [3.39, 2.23, 5.65], [5.15, 1.15, 1.4], [8.21, 2.8, 13.2], [13.66, 5.95, 0.13], [12.22, 3.99, 13.82], [7.5, 0.62, 4.28], [13.49, 3.02, 9.76], [5.52, 14.27, 7.19]]}}, "density": {"method": "The volume that VASP's r²SCAN+rVV10 gave after the learned potential's quench.", "known_error": "It was about 4% under the measured density in 32 chalcogenide glasses and films.", "g_per_cm3": 5.21}, "thermal_conductivity": {"method": "Calculated by the harmonic theory of Allen and Feldman, in r²SCAN+rVV10 without spin, by our plane-wave PAW DFT code. That relaxed the cell's atoms again at its volume, to 0.003 eV/Å, and found its force constants by perturbation theory, at 300 eV and Γ. They were interpolated to 4×4×4 wavevectors. The long-ranged forces of the Born charges are left out in this cell, where the filled and empty levels at that k-point, which may be a defect's, lie within 0.5 eV, and the levels there are smeared by 0.05 eV. A mode's diffusivity sums its couplings to the others by the heat flux, and we gave that sum's delta function a Gaussian's standard deviation of 0.3 meV, which is four spacings of the lower half of the modes. The modes have Bose–Einstein statistics, and the structure is frozen at every temperature. Anharmonicity, the long free paths of sound waves, any electrons' heat and a film's interfaces are left out.", "known_error": "It usually reads low, and it failed its check on changes. For about 35 chalcogenide glasses and films at room temperature, it gave a median of about 0.75 of the measured value, and 0.6 to 1.15 for eight in ten. Most bulk selenides read about 0.7, as did Ge₂Sb₂Te₅, the best-measured film, while one laboratory's films and two Te-rich glasses mostly read high. It followed the changes among bulk Ge–Ga–Se glasses, but among like tellurides it did worse than assuming none. Other temperatures are unchecked, and many such glasses soften or crystallise below 600 K.", "at_300_k_w_per_m_k": 0.135, "along_x_y_and_z_at_300_k_w_per_m_k": [0.132, 0.142, 0.13], "by_temperature_w_per_m_k": {"100 K": 0.127, "150 K": 0.132, "200 K": 0.133, "250 K": 0.134, "300 K": 0.135, "400 K": 0.135, "500 K": 0.135, "600 K": 0.136}}, "run_times": ["r²SCAN+rVV10 relaxation, perturbation theory and Allen–Feldman sums in our DFT code (100 atoms): 3,011 s on 16 vCPUs (AMD EPYC)."]}